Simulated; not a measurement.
{"formula": "Ca7NiIr2O12", "space_group": "R32", "property": "phonon spectrum", "method": {"name": "harmonic phonons by finite displacements in r²SCAN+U", "program": "The DFT code for the forces and phonopy 4.13 for the interpolation, with our own scripts for the force constants and sums", "known_error": "In our tests on crystals that r²SCAN makes magnetic metals, the highest optical frequency at Γ, without any longitudinal shift, was typically 4% from the measured one and at worst 19% (12 crystals), but it gave a stable ferromagnet (hcp Co) a large imaginary mode in two programs."}, "notes": ["The force constants are from frozen waves at 6 distinct wavevectors, on a superlattice that is at least 12 Å across.", "Its magnetic state has less symmetry than its space group, as has any distortion that comes with it, which can split modes, and where it makes two kinds of one named point, the softer is listed.", "The electrons are smeared by 0.15 eV, which weakens any anomaly that comes from the Fermi surface.", "The sums over the modes are given whether or not the crystal survives to each temperature, and leave out anharmonicity, thermal expansion, the electrons' part and the spins' part.", "The forces are those of its calculated ferrimagnetic order at 0 K.", "The k-points can move a metal's low modes far: in our tests a denser mesh raised one by half in one metal, and made a large imaginary one real in another.", "An instability that the Fermi surface causes between the calculated wavevectors could be missed, as could a weak one to a uniform strain.", "The Debye temperature is that of a Debye spectrum with the same mean frequency, and can lie far from the usual one, which rests on the sound waves.", "The dispersion's lines are in the reciprocal axes of the conventional cell, and run from Γ up to the wave that doubles the primitive cell. A point with * is interpolated, which is least sure for the lowest branches, and can make a real mode imaginary. The moments make some equivalent directions unlike. Each line is only one of those, and its indices don't say which.", "Wavevectors q are in the reciprocal axes of the conventional cell.", "The values leave out spin–orbit coupling.", "The remaining notes are on the crystal's structure and ground state.", "The magnetic orders were compared without spin–orbit coupling, which is strong on Ir, and can change which is lowest.", "r²SCAN+U can choose the wrong magnetic order, or give one to a crystal that really has none."], "caution": "Some of these results are doubtful; see the notes after them.", "structure": {"cell": {"a": 9.248, "c": 11.048}, "sites": [["Ca", "3a", 0, 0, 0], ["Ca", "9d", 0.6356, 0, 0], ["Ca", "9e", 0.3569, 0, 0.5], ["Ni", "3b", 0, 0, 0.5], ["Ir", "6c", 0, 0, 0.2516], ["O", "18f", 0.03, 0.1833, 0.636], ["O", "18f", 0.031, 0.8396, 0.1458]], "relaxed_in": "r²SCAN+U (U = 2.4 eV on Ni)", "starting_structure": "a calculated one from the Materials Project"}, "values": {"has_imaginary_modes": false, "highest_frequency_cm-1": 667, "optical_frequencies_at_gamma_cm-1": [104, 113, 120, 124, 132, 138, 147, 153, 153, 163, 164, 165, 169, 171, 173, 189, 194, 195, 209, 213, 216, 219, 223, 226, 230, 233, 240, 241, 252, 257, 258, 278, 279, 283, 292, 299, 314, 319, 329, 330, 352, 355, 360, 365, 376, 382, 411, 416, 416, 418, 471, 510, 522, 528, 545, 565, 566, 572, 576, 580, 610, 613, 667], "frequencies_at_zone_boundary_cm-1": {"q = (1/2, 0, 1/2)": [62, 70, 83, 87, 106, 120, 124, 130, 138, 144, 150, 156, 164, 166, 172, 179, 182, 185, 191, 194, 196, 199, 200, 204, 209, 211, 222, 225, 235, 246, 248, 250, 255, 261, 269, 286, 290, 302, 304, 308, 313, 322, 339, 349, 354, 362, 371, 377, 380, 397, 406, 417, 434, 463, 509, 518, 527, 547, 559, 570, 580, 582, 584, 600, 644, 652], "q = (0, 1/2, 1)": [75, 83, 94, 105, 107, 112, 114, 131, 138, 143, 152, 153, 164, 164, 167, 177, 179, 185, 187, 189, 193, 202, 206, 212, 214, 222, 222, 228, 229, 237, 240, 243, 254, 266, 267, 278, 280, 289, 312, 318, 323, 326, 341, 346, 357, 360, 370, 374, 385, 400, 406, 416, 421, 462, 496, 523, 525, 540, 554, 566, 588, 593, 593, 605, 638, 652], "q = (0, 0, 3/2)": [93, 97, 103, 107, 113, 117, 120, 127, 135, 138, 144, 148, 153, 154, 177, 180, 186, 191, 193, 193, 202, 203, 205, 209, 210, 219, 222, 225, 234, 238, 240, 240, 240, 244, 255, 282, 295, 297, 302, 317, 326, 334, 334, 352, 353, 363, 367, 382, 384, 395, 399, 405, 423, 462, 509, 520, 533, 546, 551, 560, 591, 602, 620, 621, 625, 628]}, "dispersion_cm-1": {"(ζ, 0, 0)": {"ζ = 0": [0, 0, 0, 104, 113, 120, 124, 132, 138, 147, 153, 153, 163, 164, 165, 169, 171, 173, 189, 194, 195, 209, 213, 216, 219, 223, 226, 230, 233, 240, 241, 252, 257, 258, 278, 279, 283, 292, 299, 314, 319, 329, 330, 352, 355, 360, 365, 376, 382, 411, 416, 416, 418, 471, 510, 522, 528, 545, 565, 566, 572, 576, 580, 610, 613, 667], "ζ = 3/4*": [78, 82, 90, 97, 105, 122, 125, 127, 137, 141, 150, 155, 158, 162, 166, 175, 178, 184, 192, 195, 202, 203, 206, 208, 211, 214, 224, 227, 233, 239, 241, 245, 248, 262, 276, 279, 286, 292, 303, 319, 327, 332, 337, 342, 356, 363, 369, 373, 384, 400, 408, 414, 420, 461, 506, 522, 528, 546, 556, 561, 580, 592, 600, 612, 634, 647], "ζ = 3/2": [77, 86, 96, 106, 108, 112, 120, 128, 132, 143, 148, 154, 164, 166, 169, 176, 182, 183, 186, 188, 193, 202, 202, 209, 215, 219, 223, 229, 234, 235, 244, 249, 257, 260, 269, 285, 288, 291, 302, 317, 319, 332, 340, 350, 359, 361, 370, 374, 386, 401, 405, 415, 420, 460, 503, 525, 530, 546, 557, 563, 575, 588, 611, 617, 630, 648]}, "(ζ, ζ, 0)": {"ζ = 0": [0, 0, 0, 104, 113, 120, 124, 132, 138, 147, 153, 153, 163, 164, 165, 169, 171, 173, 189, 194, 195, 209, 213, 216, 219, 223, 226, 230, 233, 240, 241, 252, 257, 258, 278, 279, 283, 292, 299, 314, 319, 329, 330, 352, 355, 360, 365, 376, 382, 411, 416, 416, 418, 471, 510, 522, 528, 545, 565, 566, 572, 576, 580, 610, 613, 667], "ζ = 1/3*": [59, 72, 92, 104, 107, 113, 122, 130, 142, 143, 150, 155, 163, 164, 171, 175, 176, 180, 186, 193, 195, 200, 204, 206, 212, 220, 223, 230, 232, 238, 245, 252, 253, 265, 273, 277, 288, 290, 302, 319, 321, 325, 341, 345, 358, 363, 370, 375, 383, 403, 406, 417, 420, 464, 507, 525, 528, 549, 558, 562, 571, 587, 601, 615, 625, 655], "ζ = 1/2": [77, 86, 96, 106, 108, 112, 120, 128, 132, 143, 148, 154, 164, 166, 169, 176, 182, 183, 186, 188, 193, 202, 202, 209, 215, 219, 223, 229, 234, 235, 244, 249, 257, 260, 269, 285, 288, 291, 302, 317, 319, 332, 340, 350, 359, 361, 370, 374, 386, 401, 405, 415, 420, 460, 503, 525, 530, 546, 557, 563, 575, 588, 611, 617, 630, 648]}, "(0, 0, ζ)": {"ζ = 0": [0, 0, 0, 104, 113, 120, 124, 132, 138, 147, 153, 153, 163, 164, 165, 169, 171, 173, 189, 194, 195, 209, 213, 216, 219, 223, 226, 230, 233, 240, 241, 252, 257, 258, 278, 279, 283, 292, 299, 314, 319, 329, 330, 352, 355, 360, 365, 376, 382, 411, 416, 416, 418, 471, 510, 522, 528, 545, 565, 566, 572, 576, 580, 610, 613, 667], "ζ = 3/4*": [71, 73, 99, 102, 107, 116, 125, 129, 137, 141, 144, 146, 158, 160, 163, 174, 178, 182, 194, 197, 202, 203, 207, 210, 215, 218, 226, 231, 233, 238, 241, 246, 253, 258, 270, 278, 292, 297, 305, 318, 325, 329, 337, 350, 351, 362, 364, 379, 381, 401, 407, 415, 429, 459, 510, 526, 531, 548, 561, 565, 576, 580, 589, 625, 631, 648], "ζ = 3/2": [93, 97, 103, 107, 113, 117, 120, 127, 135, 138, 144, 148, 153, 154, 177, 180, 186, 191, 193, 193, 202, 203, 205, 209, 210, 219, 222, 225, 234, 238, 240, 240, 240, 244, 255, 282, 295, 297, 302, 317, 326, 334, 334, 352, 353, 363, 367, 382, 384, 395, 399, 405, 423, 462, 509, 520, 533, 546, 551, 560, 591, 602, 620, 621, 625, 628]}}, "density_of_states": {"bin_width_cm-1": 40, "percent_of_modes": [0, 2, 7, 10, 13, 13, 8, 7, 7, 7, 5, 2, 2, 6, 6, 3, 2]}, "mean_frequency_cm-1": 301, "mean_frequency_by_element_cm-1": {"Ca": 211, "Ni": 157, "Ir": 196, "O": 383}, "debye_temperature_of_the_mean_frequency_K": 578, "widest_gap_cm-1": 25, "branch_groups": [{"branches": 49, "range_cm-1": [0, 386], "kinetic_energy_percent": {"O": 42, "Ca": 41, "Ir": 11}}, {"branches": 4, "range_cm-1": [394, 434], "kinetic_energy_percent": {"O": 87, "Ca": 11}}, {"branches": 1, "range_cm-1": [458, 471], "kinetic_energy_percent": {"O": 96}}, {"branches": 12, "range_cm-1": [496, 667], "kinetic_energy_percent": {"O": 93}}], "zero_point_energy_meV_per_atom": 56.0, "vibrational_free_energy_meV_per_atom": {"50 K": 56, "100 K": 54, "200 K": 44, "298 K": 26, "600 K": -69, "1000 K": -252}, "vibrational_entropy_J_per_K_mol_atoms": {"50 K": 1.1, "100 K": 5.1, "200 K": 14.3, "298 K": 21.8, "600 K": 37.4, "1000 K": 49.7}, "isochoric_heat_capacity_J_per_K_mol_atoms": {"50 K": 2.9, "100 K": 9.2, "200 K": 17.0, "298 K": 20.5, "600 K": 23.6, "1000 K": 24.5}, "isochoric_specific_heat_at_298_K_J_per_g_K": 0.493, "mean_on_site_force_constant_N_per_m": {"Ca": 118, "Ni": 103, "Ir": 681, "O": 161}, "rms_displacement_along_one_axis_at_298_K_Å": {"Ca": 0.082, "Ni": 0.094, "Ir": 0.058, "O": 0.092}, "rms_displacement_along_one_axis_at_0_K_Å": {"Ca": 0.048, "Ni": 0.047, "Ir": 0.026, "O": 0.059}, "rms_displacement_by_axis_at_298_K_Å": {"Ca": {"c": 0.078, "perpendicular to c": 0.084}, "Ni": {"c": 0.07, "perpendicular to c": 0.104}, "Ir": {"c": 0.052, "perpendicular to c": 0.061}, "O": {"c": 0.086, "perpendicular to c": 0.094}}}, "ground_state": {"method": "r²SCAN+U", "program": "dft", "energy_above_hull_meV_per_atom": 54, "magnetic_order": "ferrimagnetic"}, "notes_on_the_results": {"notes": ["The zone's boundary is listed only where a wave doubles the cell. The softest mode there has 38% of its kinetic energy on Ir, 27% on O, 21% on Ca and 14% on Ni, and moves the atoms mostly perpendicular to c.", "It's calculated as a metal, without LO–TO splitting, so if the real crystal has a gap, the top of each band of modes may be too low.", "The remaining notes are on the crystal's structure and ground state.", "A distortion to a lower symmetry strains the crystal by up to 0.7% and shifts atoms by up to 0.05 Å, which is averaged out in the structure that is given.", "The crystal comes out as a metal with its U, which suits insulators: a U favours moments, and an order of charges or orbitals that would open a gap can be missed."]}, "run_times": {"this_property": ["r²SCAN+U single point, 304 runs (spin-polarised): from 98 s (44 atoms, 64 k-points) to 7.0 min (88 atoms, 32 k-points) on 16 vCPUs, summing to 19 h.", "phonopy, phonon spectrum and thermal properties from given force constants (22 atoms): 2 s on 4 vCPUs (Intel Xeon).", "phonopy, phonon density of states from given force constants (22 atoms): 2 s on 4 vCPUs (Intel Xeon).", "phonopy, phonon dispersion from given force constants (22 atoms): 1 s on 4 vCPUs (Intel Xeon).", "Together these used 307 vCPU-hours."]}}